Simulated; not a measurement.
{"formula": "BiTeI", "space_group": "P3m1", "property": "the optical frequencies, with the atoms that move in each", "method": {"name": "lattice dynamics at Γ, starting from the crystal as relaxed in PBE", "program": "our DFT code", "run_in": "PBE", "as_run": ["Our DFT code calculated the vibrations at Γ by perturbation theory in PBE, for the relaxed crystal."], "in_general": "The harmonic frequencies at the zone centre of the primitive cell are calculated in the ground state's own method and magnetic order, for a metal or an insulator. They leave out the longitudinal shift, anharmonicity and the rest of the zone, so they can't show that a crystal is stable. Against 15 or more crystals' measurements, r²SCAN's and HSE06's highest frequency was typically 2 or 3% off, more if soft. Our DFT code gives the force constants, or VASP the forces on displaced atoms, from which our own scripts take them. The scripts impose the crystal's symmetry and the acoustic sum rule, and find the modes.", "caveats": ["It is sometimes given in P3, a subgroup of this structure's P3m1."]}, "notes": ["Our DFT code calculated the vibrations at Γ by perturbation theory in PBE, for the relaxed crystal."], "structure": {"cell": {"a": 4.427, "c": 7.586}, "sites": [["Bi", "1a", 0, 0, 0], ["Te", "1b", "1/3", "2/3", 0.2241], ["I", "1c", "2/3", "1/3", 0.7254]], "relaxed_in": "PBE", "starting_structure": "a calculated one from the Materials Project"}, "values": {"lowest_optical_vibration_at_Γ_in_cm⁻¹": 59, "highest_vibration_at_Γ_without_the_longitudinal_shift_in_cm⁻¹": 145}, "notes_on_the_results": {"notes": ["Optical vibrations at Γ in cm⁻¹, each with the element that has the largest share of its kinetic energy: 59 (×2, 67% I), 94 (69% I), 103 (×2, 72% Te), 145 (48% Te). In a polar crystal these are the transverse frequencies.", "Each element's frequency in cm⁻¹, if one of its atoms moved in every primitive cell, all in step, with the other atoms held, as a root mean square over sites and directions: Bi 77, Te 96 and I 65. The root mean square of all the frequencies at Γ, with the three acoustic ones as zero, is 80 cm⁻¹."]}, "run_times": {"this_calculation": ["Our DFT code, PBE DFPT Γ-point phonons with their ground state (3 atoms, 196 k-points): 28 s on 4 vCPUs (Intel Xeon).", "Our DFT code, PBE DFPT Γ-point phonons with their ground state (3 atoms, 847 k-points): 60 s on 16 vCPUs (Intel Xeon).", "Together these used 18 vCPU-minutes."]}}